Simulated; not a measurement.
{"formula": "Ag3BO3", "space_group": "R-3c", "property": "point defect", "of": {"defect": "F on O's site"}, "method": {"name": "HSE06 supercell at one k-point, with the atoms held where r²SCAN left them after a search in PBEsol, and corrected for its size", "program": "VASP 6.6.1, with our DFT code for the band gap and the permittivities, and pydefect 0.10.1 for the correction"}, "notes": ["Charges from +1 to −1 were calculated, in a supercell of 56 atoms whose images lie 9.9 Å apart. There, at one mean-value k-point, away from Γ, VASP relaxed eight defect structures with PBEsol, and then, with r²SCAN, the best at each charge that the defect held. A relaxation stops, often at its first step in the second functional, once it is predicted to gain under 4 meV more in the first or 8 meV in the second, and that gain is counted. One that runs out of steps may have up to 50 meV left. The size correction (after Kumagai and Oba) uses a static permittivity of 9.0 to 14.2 by axis.", "Only the nearest neighbours are listed, so longer bonds may be left out.", "The remaining notes are on the crystal's structure and ground state.", "r²SCAN puts Cu's and Ag's filled d levels too high, so such a compound's gap is typically 0.8 to 1.5 eV too narrow, and can close."], "values": {"host_band_gap_eV": 2.21, "stable_charges": [1, -1], "transition_levels": [{"charges": "+1/-1", "above_valence_band_eV": 1.98, "below_conduction_band_eV": 0.23}]}, "structure": {"cell": {"a": 9.93, "c": 13.399}, "sites": [["Ag", "36f", 0.0025, 0.4945, 0.1232], ["B", "12c", 0, 0, 0.1252], ["O", "36f", 0.0093, 0.143, 0.1247]], "relaxed_in": "r²SCAN", "starting_structure": "a measured one from the Crystallography Open Database"}, "ground_state": {"method": "r²SCAN", "program": "our DFT code", "energy_above_hull_meV_per_atom": 0, "magnetic_order": "none"}, "notes_on_the_results": {"notes": ["VASP then ran HSE06 on three of the defect's structures and on the perfect cell, with the atoms held. Those are the states that were stable in r²SCAN or might become so, and the hybrid hasn't tested any other charge. The valence-band top is the perfect cell's highest level, moved by r²SCAN's step from its k-point to the true top, and the gap of 2.2 eV is HSE06's by our DFT code.", "As the Fermi level rises through the gap, the defect's charge goes from +1 to −1. (+1/−1) lies 1.98 eV above the valence-band top and 0.23 eV below the conduction-band bottom. It takes more than one electron at once (negative U), and there the charge 0 lies 0.10 eV higher.", "Counting from the valence-band top, the study from r²SCAN's energies, in the same gap, has (+1/−1) at 1.93 eV.", "At a charge of +1, it has 1 B at 1.42 Å, where O had 1 B at 1.38 Å and 2 Ag at 2.13 Å (of which 2 Ag are now 2.40 to 2.47 Å away). At a charge of −1, it has 1 B at 1.39 Å, where O had 1 B at 1.38 Å and 2 Ag at 2.13 Å (of which 2 Ag are now 2.54 to 2.80 Å away), and lies 0.8 Å off the site."], "on_the_method": {"known_error": "Twenty donors' levels were 0.13 eV from measured ones on average, but the eight deeper than 0.1 eV were 0.3 off and the worst 1.2."}}, "run_times": {"this_property": ["Our DFT code, r²SCAN single point (28 atoms, 32 k-points): 12 s on 4 vCPUs (AMD EPYC).", "Our DFT code, HSE06 single point with band energies (28 atoms, 50 k-points, bands at 2 k-points): 3.4 min on 16 vCPUs (AMD EPYC).", "Our DFT code, r²SCAN single point with band energies (28 atoms, 54 k-points, bands at 4 k-points): 17 s on 4 vCPUs (AMD EPYC).", "Our DFT code, r²SCAN DFPT Γ-point phonons, permittivity and Born charges with their ground state (28 atoms, 80 k-points, further k-points of its own for the field's response): 3.0 min on 16 vCPUs (AMD EPYC).", "pydefect, finite-size charge corrections, 9 runs: 2 to 3 s each on 4 vCPUs (AMD EPYC), summing to 26 s.", "Its runs, timed or not, include those on the perfect crystal, and the semilocal search for the defect's structures."]}}